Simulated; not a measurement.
{"formula": "ZnGeAs2", "space_group": "I-42d", "property": "the elastic constants, and the bulk, shear and Young's moduli", "method": {"name": "small strains, starting from the crystal as relaxed in r²SCAN", "program": "VASP 6.6.1", "run_in": "r²SCAN", "as_run": ["VASP strained the relaxed crystal, in r²SCAN."], "in_general": "The cell is strained slightly along each independent direction, its atoms are relaxed, and the elastic constants are read from the stresses, in the ground state's own method and magnetic order. The moduli are Hill's means for a dense polycrystal at 0 K. They say how a perfect crystal gives at first, and nothing of when it yields or breaks. Our DFT code, VASP or ABINIT gives the forces and stresses, and our own scripts fit the constants to them. Outside our DFT code they also relax the atoms, and they correct VASP's stress for its cutoff."}, "notes": ["VASP strained the relaxed crystal, in r²SCAN."], "structure": {"cell": {"a": 5.675, "c": 11.204}, "sites": [["Zn", "4a", 0, 0, 0], ["Ge", "4b", 0, 0, 0.5], ["As", "8d", 0.2507, 0.25, 0.125]], "relaxed_in": "r²SCAN", "starting_structure": "a measured one from the Crystallography Open Database"}, "values": {"bulk_modulus_in_GPa": 70, "shear_modulus_in_GPa": 44, "Young's_modulus_in_GPa": 109}, "notes_on_the_results": {"notes": ["Elastic constants in GPa (atoms relaxed under strains of about 1%, x along a and y in the plane of a and b): C₁₁ = 111, C₁₂ = 49.5, C₁₃ = 50.6, C₃₃ = 110, C₄₄ = 57.0, C₆₆ = 55.8.", "A polycrystal, by Hill's mean: bulk modulus 70.3 GPa, shear modulus 44.0 GPa, Young's modulus 109 GPa, Poisson's ratio 0.24."]}, "run_times": {"this_calculation": ["The learned potential PET-OMat, finite-difference Hessian to precondition DFT's relaxation, 4 runs (8 atoms): 9 to 11 s each on 4 vCPUs (Intel Xeon), summing to 40 s.", "VASP, r²SCAN relaxation in a fixed cell for the elastic constants, 4 runs (8 atoms, 288 k-points): from 4.7 min (2 steps) to 12 min (3 steps) on 16 vCPUs, summing to 33 min.", "Together these used 8.8 vCPU-hours."]}}